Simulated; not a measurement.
{"formula": "C20H22Ag2F12O4S4", "space_group": "P-1", "property": "band gap under pressure", "method": {"name": "r²SCAN+rVV10, from cells of slightly less and more volume with the shape and atoms relaxed, at 0 K", "program": "dft", "known_error": "In our tests of r²SCAN on nine mostly stiff crystals without moments, the gap's dE/d ln V was on average 1.0 eV from the measured one and its dE/dP 7 meV per GPa, though a soft crystal's error per GPa can be many times that."}, "notes": ["Its molecules, chains or layers are only weakly bound to one another, so the modulus, and any slope per GPa, is rough.", "The remaining notes are on the crystal's structure and ground state.", "r²SCAN+rVV10 puts Cu's and Ag's filled d levels too high, so such a compound's gap is typically 0.6 to 1.1 eV too narrow, and can close."], "caution": "The crystal's structure or ground state is in some doubt; see the notes after the results.", "values": {"gap_slope_with_pressure_meV_per_GPa": -103, "gap_slope_with_log_volume_eV": 1.34, "least_direct_gap_slope_with_log_volume_eV": 1.23, "hydrostatic_bulk_modulus_GPa": 13.0}, "structure": {"cell": {"a": 7.795, "b": 8.694, "c": 10.805, "alpha": 103.02, "beta": 96.2, "gamma": 101.74}, "sites": [["Ag", "2i", 0.1793, 0.2054, 0.0467], ["H", "2i", 0.0279, 0.9889, 0.7348], ["H", "2i", 0.1337, 0.6612, 0.071], ["H", "2i", 0.1277, 0.5764, 0.9057], ["H", "2i", 0.1256, 0.7372, 0.734], ["H", "2i", 0.2055, 0.9746, 0.6479], ["H", "2i", 0.2553, 0.4242, 0.4892], ["H", "2i", 0.3463, 0.8451, 0.7993], ["H", "2i", 0.3991, 0.5605, 0.0334], ["H", "2i", 0.4318, 0.8008, 0.2181], ["H", "2i", 0.4566, 0.6888, 0.9313], ["H", "2i", 0.4837, 0.9319, 0.1166], ["C", "2i", 0.1158, 0.6176, 0.369], ["C", "2i", 0.1691, 0.9894, 0.7437], ["C", "2i", 0.2072, 0.4837, 0.3085], ["C", "2i", 0.197, 0.6762, 0.9878], ["C", "2i", 0.2073, 0.8505, 0.7971], ["C", "2i", 0.2669, 0.3926, 0.3884], ["C", "2i", 0.341, 0.2612, 0.3425], ["C", "2i", 0.3882, 0.1674, 0.4418], ["C", "2i", 0.3928, 0.6783, 0.0156], ["C", "2i", 0.4899, 0.8135, 0.1324], ["O", "2i", 0.211, 0.4688, 0.1915], ["O", "2i", 0.3672, 0.2037, 0.2313], ["S", "2i", 0.1525, 0.8638, 0.9583], ["S", "2i", 0.2786, 0.1953, 0.8374], ["F", "2i", 0.0628, 0.4376, 0.6615], ["F", "2i", 0.1544, 0.6679, 0.498], ["F", "2i", 0.1582, 0.7483, 0.3223], ["F", "2i", 0.2393, 0.0672, 0.4574], ["F", "2i", 0.4623, 0.2638, 0.5591], ["F", "2i", 0.5, 0.0758, 0.402]], "relaxed_in": "r²SCAN+rVV10", "starting_structure": "a measured one from the Crystallography Open Database"}, "ground_state": {"method": "r²SCAN+rVV10", "program": "dft", "energy_above_hull_meV_per_atom": 264, "band_gap_eV": 2.78, "magnetic_order": "none"}, "notes_on_the_results": {"notes": ["With 2% less and more volume (steps of 0.02 in ln V), and the shape and atoms relaxed, the pressure changes by +0.28 and −0.24 GPa, which is a bulk modulus of 13.0 GPa. Each 1% of volume changes a by 0.33%, b by 0.46% and c by 0.16%, and the angles too.", "The r²SCAN+rVV10 gap changes by −27 meV when squeezed and by +27 meV when stretched, so dE/d ln V is 1.34 eV and dE/dP is −102.9 meV per GPa.", "The least direct gap changes by −25 meV when squeezed and by +24 meV when stretched, so its dE/d ln V is 1.23 eV and its dE/dP is −94.6 meV per GPa.", "The remaining notes are on the crystal's structure and ground state.", "The crystal's relaxation moved far from the starting structure.", "Its volume ends 6% smaller than in the measured structure from which it began. The calculation leaves out thermal and zero-point expansion."]}, "run_times": {"this_property": ["r²SCAN+rVV10 relaxation in a fixed cell, 11 runs (64 atoms, 60 k-points): from 41 s (5 steps) to 6.0 min (10 steps) on 16 vCPUs, summing to 29 min.", "r²SCAN+rVV10 single point with band energies, 3 runs (64 atoms, 18 k-points): from 17 s (bands at 56 k-points) to 49 s (bands at 68 k-points) on 16 vCPUs, summing to 1.9 min.", "Together these used 8.3 vCPU-hours."]}}